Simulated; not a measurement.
{"formula": "CaFePoO6", "space_group": "P-31c", "property": "effective masses", "method": {"name": "r²SCAN+U without spin–orbit coupling or phonons, as the bare bands' conductivity masses, averaged over each edge's carriers at 300 K", "program": "The DFT code and BoltzTraP2 26.3.1"}, "notes": ["A carrier's mass is the harmonic mean over directions.", "The distance to the next band is the least at one k-point, among the states within 0.1 eV of the edge.", "The masses are averaged over magnetic domains.", "A density-of-states mass is that of one band with both spins which would hold as many carriers.", "The moments are held in their order, which a real crystal may have lost at 300 K. Another order, even of nearly the same energy, can halve or double a heavy mass.", "These masses can depend strongly on the U, and with the same U two codes differed by a quarter in one of our tests. Real carriers in such a crystal may hop as small polarons, which are left out.", "The remaining notes are on the crystal's structure and ground state.", "Nearly all the compounds of Po from which the hull is built are copies of like elements' compounds, so a missing competing phase is likelier than usual.", "In our tests on oxides, the gap in r²SCAN with a U missed measured ones by 0.5 eV on average, and was about as often too wide as too narrow.", "r²SCAN+U can choose the wrong magnetic order, or give one to a crystal that really has none."], "caution": "Some of these results are doubtful; see the notes after them.", "values": {"electron_mass_mₑ": 3.3, "electron_masses_by_direction_mₑ": {"in the ab plane": 2.8, "along c": 5.6}, "electron_density_of_states_mass_mₑ": 1.9, "effective_density_of_conduction_states_at_300_K_per_cm3": 6.6e+19, "conduction_bottom_at": "M", "distance_to_the_next_conduction_band_of_its_spin_eV": 0.0, "distance_to_the_conduction_bottom_of_the_other_spin_eV": 0.33, "hole_mass_mₑ": 4.1, "hole_masses_by_direction_mₑ": {"in the ab plane": 3.5, "along c": 6.3}, "hole_density_of_states_mass_mₑ": 2.9, "effective_density_of_valence_states_at_300_K_per_cm3": 1.2e+20, "valence_top_at": "Γ", "distance_to_the_next_valence_band_of_its_spin_eV": 0.0, "distance_to_the_valence_top_of_the_other_spin_eV": 0.64}, "structure": {"cell": {"a": 5.245, "c": 10.106}, "sites": [["Ca", "2b", 0, 0, 0], ["Fe", "2c", "1/3", "2/3", 0.25], ["Po", "2d", "2/3", "1/3", 0.25], ["O", "12i", 0.0142, 0.3758, 0.1407]], "relaxed_in": "r²SCAN+U (U = 2.5 eV on Fe)", "starting_structure": "a guess, made by putting other elements into another crystal's structure, with its cell estimated from like compounds, by learned potentials and a fit to DFT's volumes"}, "ground_state": {"method": "r²SCAN+U", "program": "dft", "energy_above_hull_meV_per_atom": 100, "magnetic_order": "ferromagnetic"}, "notes_on_the_results": {"notes": ["The gap of these bands, 0.67 eV, is well under HSE06's, 1.87, but HSE06 can overstate the gaps of such compounds, so either may be the nearer.", "The remaining notes are on the crystal's structure and ground state.", "In its magnetic order, a distortion strains the crystal by up to 3.0% and shifts atoms by up to 0.09 Å, which is averaged out in the structure that is given."], "on_the_method": {"known_error": "We have no test on magnets or on bands as narrow as its electrons' and holes', whose masses depend strongly on the functional and the U, and whose real carriers often hop as small polarons."}}, "run_times": {"this_property": ["r²SCAN+U single point with band energies, 5 runs (18 atoms, 180 k-points, spin-polarised): from 52 s (bands at 65 k-points) to 2.8 min (bands at 320 k-points) on 16 vCPUs (Intel Xeon), summing to 9.2 min.", "BoltzTraP2, band interpolation and Boltzmann transport (18 atoms, 6 bands, 555 irreducible k-points): 7 s on 4 vCPUs (AMD EPYC).", "Together these used 2.5 vCPU-hours."]}}